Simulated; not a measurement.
{"formula": "Ca2Ni3PtSn4", "space_group": "P-4m2", "property": "plasma frequency and Fermi velocity", "method": {"name": "r²SCAN", "program": "The DFT code and BoltzTraP2 26.3.1", "known_error": "In our tests on 28 metals, its plasma frequencies missed the measured ones by 13% in the median and were mostly too high, most of all in the magnets Fe and FeSn, at 1.7 and 2.6 times the measured."}, "notes": ["BoltzTraP2 interpolated the bands from 660 irreducible k-points. The sums over the Fermi surface are at 300 K, without spin–orbit coupling. The plasma frequency is Drude's, unscreened. All electrons are taken to have one mean free path λ, which isn't calculated. Correlations that make electrons heavier are left out."], "values": {"plasma_frequency_eV": 4.74, "rms_fermi_velocity_1e5_m_per_s": 5.99, "resistivity_times_mean_free_path_1e-16_ohm_m2": 13.4, "lowest_plasma_frequency_eV": 3.56, "highest_plasma_frequency_eV": 5.23, "resistivity_times_mean_free_path_along_best_axis_1e-16_ohm_m2": 10.6, "resistivity_times_mean_free_path_along_worst_axis_1e-16_ohm_m2": 29.1}, "structure": {"cell": {"a": 4.405, "c": 10.44}, "sites": [["Ca", "2g", 0, 0.5, 0.2458], ["Ni", "1a", 0, 0, 0], ["Ni", "2g", 0, 0.5, 0.6264], ["Pt", "1b", 0.5, 0.5, 0], ["Sn", "1c", 0.5, 0.5, 0.5], ["Sn", "1d", 0, 0, 0.5], ["Sn", "2g", 0, 0.5, 0.8648]], "relaxed_in": "r²SCAN", "starting_structure": "a calculated one from the Alexandria database"}, "ground_state": {"method": "r²SCAN", "program": "dft", "energy_above_hull_meV_per_atom": 69, "magnetic_order": "none"}, "notes_on_the_results": {"notes": ["The plasma frequency is 5.23 eV in the ab plane and 3.56 along c, with a root mean square of 4.74. On their own k-mesh, these sums have 0.49 states per eV and atom at the Fermi level.", "The resistivity times λ is 10.6 × 10⁻¹⁶ Ω m² in the ab plane and 29.1 along c, with a harmonic mean of 13.4."]}, "run_times": {"this_property": ["r²SCAN single point with band energies (10 atoms, 256 k-points, bands at 50 k-points): 32 s on 4 vCPUs (AMD EPYC).", "r²SCAN single point with band energies, 6 runs (10 atoms, 256 k-points): from 14 s (bands at 115 k-points) to 48 s (bands at 660 k-points) on 16 vCPUs, summing to 3.3 min.", "BoltzTraP2, band interpolation and Boltzmann transport, 4 runs (10 atoms, 8 bands): from 5 s (50 irreducible k-points) to 8 s (660 irreducible k-points) on 4 vCPUs (Intel Xeon), summing to 25 s.", "Together these used 56 vCPU-minutes."]}}